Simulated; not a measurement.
{"formula": "YS", "space_group": "Fm-3m", "property": "relaxed structure and ground state", "method": {"name": "RPBE", "program": "dft", "in_general": "The crystal is relaxed with density functional theory in a plane-wave PAW code, using RPBE, a GGA functional, with spin. DFT starts from a learned potential's guess (PET-MAD or PET-OMat) where that lies near the starting structure, and from the starting structure too where the guess goes far. A few collinear magnetic orders are tried wherever a moment survives, and the relaxation keeps the starting symmetry unless such an order lowers it. All this is at 0 K, for perfectly ordered crystals, without zero-point energy, spin–orbit coupling, a Hubbard U or long-range dispersion forces."}, "values": {"volume_Å3_per_atom": 21.66, "density_g_per_cm3": 4.64, "formation_energy_eV_per_atom": -1.905, "band_gap_eV": 0.0, "magnetic_order": "none"}, "structure": {"cell": {"a": 5.575}, "sites": [["Y", "4a", 0, 0, 0], ["S", "4b", 0.5, 0.5, 0.5]], "relaxed_in": "RPBE", "starting_structure": "a measured one from the Crystallography Open Database", "before_relaxation": {"space_group": "Fm-3m", "cell": {"a": 5.487}, "sites": [["Y", "4a", 0, 0, 0], ["S", "4b", 0.5, 0.5, 0.5]]}}, "measured": ["Measured at an unlisted temperature: a = 5.487 Å (High Temperature Science 2, 398, 1970; COD 1539528). The relaxed volume is 4.9% larger."], "notes_on_the_results": {"notes": ["Relaxed YS: space group Fm-3m, 2 atoms in the primitive cell, 21.66 Å³ per atom, 4.64 g/cm³", "Neighbours: Y has 6 S at 2.79 Å [YS₆ octahedron]. S has 6 Y at 2.79 Å. The shortest Y–Y distance is 3.94 Å.", "Formation energy: −1.905 eV per atom, from hcp Y (space group P6_3/mmc) and orthorhombic S₈ (space group Fddd).", "Magnetism: no moments. No lower state came from starting with parallel spins.", "Band gap (RPBE): none, so it is a metal. The density of states at the Fermi level, averaged over about 0.1 eV, is 0.49 per eV per atom."]}, "run_times": {"this_calculation": ["RPBE single point, 4 runs (2 atoms): from 1 s (6×6×6 k-mesh, spin-polarised) to 3 s (11×11×11 k-mesh, spin-polarised, light settings) on 4 vCPUs, summing to 7 s.", "RPBE relaxation, 2 runs (2 atoms, 4 steps): 5 s (13×13×13 k-mesh) and 7 s (17×17×17 k-mesh) on 4 vCPUs.", "RPBE single point with band energies (2 atoms, 1,024 k-points, bands at 177 k-points): 3 s on 4 vCPUs (Intel Xeon).", "Together these used 88 vCPU-seconds."]}}